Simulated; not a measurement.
{"formula": "Rb4Mg3F10", "space_group": "I4/mmm", "property": "refractive index and optical absorption", "method": {"name": "r²SCAN by independent particles, moved to HSE06's gap, without excitons, local fields, phonons or spin–orbit coupling", "program": "dft", "known_error": "In our tests on 54 crystals with direct gaps over 1.2 eV, it missed the refractive index measured below the gap by 3% on average, while Abbe numbers were about a quarter too high, and absorption near the edge was often only half the measured."}, "notes": ["The onsets rest on HSE06's gap, which is too narrow in such halides, and leave out excitons, which lower a real edge and so take back part of that error. In our tests on five, that gap lay from 1.5 eV under the measured edge of absorption to 0.3 above it.", "The remaining notes are on the crystal's structure and ground state.", "The gap of a halide in r²SCAN is typically 25 to 35% too narrow, by our tests."], "values": {"refractive_index_at_long_wavelengths": 1.45, "electronic_permittivity": 2.09, "refractive_index_at_589_nm": 1.45, "birefringence_at_long_wavelengths": 0.0, "birefringence_at_589_nm": 0.0, "abbe_number": 120, "onset_of_direct_absorption_at_1_per_μm_eV": 9.05, "onset_above_band_gap_eV": 0.15, "onset_of_direct_absorption_at_10_per_μm_eV": 10.26, "direct_absorption_at_589_nm_per_μm": 0, "efficiency_of_an_ideal_solar_cell_0.5_μm_thick_by_direct_absorption_percent": 0.0}, "structure": {"cell": {"a": 4.057, "c": 30.031}, "sites": [["Rb", "4e", 0, 0, 0.2965], ["Rb", "4e", 0, 0, 0.4323], ["Mg", "2a", 0, 0, 0], ["Mg", "4e", 0, 0, 0.1353], ["F", "4c", 0, 0.5, 0], ["F", "4e", 0, 0, 0.0676], ["F", "4e", 0, 0, 0.2016], ["F", "8g", 0, 0.5, 0.1354]], "relaxed_in": "r²SCAN", "starting_structure": "a calculated one from the Alexandria database"}, "ground_state": {"method": "r²SCAN", "program": "dft", "energy_above_hull_meV_per_atom": 0, "magnetic_order": "none"}, "notes_on_the_results": {"notes": ["Every transition is moved up by 1.29 eV, which makes the least direct gap 9.02 eV, as in HSE06. The band gap in HSE06 is 8.90 eV, and without phonons nothing is absorbed between the two.", "The transition across r²SCAN's least direct gap, at Γ, is allowed: its Kane energy 2|p|²/m is 4.14 eV, as a mean over polarisations (6.2 across c and 0.00 along c). That is summed over the 4 transitions within about 0.03 eV of the lowest. Another strong transition lies only 0.10 eV higher, and isn't counted.", "The polarisations' onsets lie close together: their spread, from where one reaches 1 per μm to where all do, is 0.06 eV.", "Up to 16 eV, the mean ε₂, smoothed by 0.1 eV, has a peak of 2.3 at 13.3 eV."]}, "run_times": {"this_property": ["HSE06 single point with band energies (17 atoms, 25 k-points, bands at 4 k-points): 15 s on 16 vCPUs (AMD EPYC).", "r²SCAN single point with independent-particle optics (17 atoms, 81 k-points, 132 bands, k·p interpolation between the k-points): 33 s on 4 vCPUs (AMD EPYC).", "r²SCAN single point with independent-particle optics (17 atoms, 81 k-points, 1 k-point for the optics, 43 empty bands): 11 s on 4 vCPUs (AMD EPYC).", "Together these used 6.9 vCPU-minutes."]}}